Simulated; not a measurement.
{"formula": "NiScGaO4", "space_group": "Imma", "property": "effective masses", "method": {"name": "r²SCAN+U without spin–orbit coupling or phonons, as the bare bands' conductivity masses, averaged over each edge's carriers at 300 K", "program": "The DFT code and BoltzTraP2 26.3.1", "known_error": "We have no test on magnets, whose masses depend strongly on the functional and the U."}, "notes": ["A carrier's mass is the harmonic mean over directions.", "The distance to the next band is the least at one k-point, among the states within 0.1 eV of the edge.", "The moments are held in their order, which a real crystal may have lost at 300 K. Another order, even of nearly the same energy, can halve or double a heavy mass.", "Values are capped at 50 mₑ. A heavier mass is only rough, and the interpolation's noise can make it far too light.", "These masses can depend strongly on the U, and with the same U two codes differed by a quarter in one of our tests. Real carriers in such a crystal may hop as small polarons, which are left out.", "The remaining notes are on the crystal's structure and ground state.", "In our tests on oxides of divalent Mn or Ni, the gap in r²SCAN with a U was mostly too narrow, by up to 1.8 eV.", "r²SCAN+U can choose the wrong magnetic order, or give one to a crystal that really has none."], "values": {"electron_mass_mₑ": 0.48, "electron_masses_by_direction_mₑ": {"along a": 0.42, "along b": 0.48, "along c": 0.55}, "electron_density_of_states_mass_mₑ": 0.46, "effective_density_of_conduction_states_at_300_K_per_cm3": 7.9e+18, "distance_to_the_next_conduction_band_of_its_spin_eV": 0.6, "hole_mass_mₑ": 2.0, "hole_masses_by_direction_mₑ": {"along a": 0.75, "along b": 6.1, "along c": "over 50"}, "hole_density_of_states_mass_mₑ": 4.6, "effective_density_of_valence_states_at_300_K_per_cm3": 2.4e+20, "distance_to_the_next_valence_band_of_its_spin_eV": 0.29}, "structure": {"cell": {"a": 5.93, "b": 6.087, "c": 8.394}, "sites": [["Ni", "4c", 0.25, 0.25, 0.25], ["Sc", "4a", 0, 0, 0], ["Ga", "4e", 0, 0.25, 0.6269], ["O", "8h", 0, 0.0063, 0.2493], ["O", "8i", 0.2421, 0.25, 0.0017]], "relaxed_in": "r²SCAN+U (U = 2.4 eV on Ni)", "starting_structure": "a calculated one from the Alexandria database"}, "ground_state": {"method": "r²SCAN+U", "program": "dft", "energy_above_hull_meV_per_atom": 29, "magnetic_order": "antiferromagnetic"}, "notes_on_the_results": {"notes": ["Holes: 0.75 mₑ along a, 6.09 along b and 4400 along c, with a harmonic mean of 2.00. Their density-of-states mass, with all bands and valleys, is 4.56 mₑ. At the edge's own wavevector, the next band of its spin lies 0.36 eV lower. Among the states within 0.1 eV of the edge, that vertical distance falls to about 0.29 eV.", "The magnetic cell is twice as large as the crystal's primitive cell. That folds the bands, so the next band can be the same one, brought from another wavevector."]}, "run_times": {"this_property": ["r²SCAN+U single point with band energies, 7 runs (28 atoms, 144 k-points, spin-polarised): from 22 s (bands at 1 k-point) to 80 s (bands at 320 k-points) on 16 vCPUs (AMD EPYC), summing to 5.9 min.", "BoltzTraP2, band interpolation and Boltzmann transport (28 atoms, 6 bands, 413 irreducible k-points): 12 s on 4 vCPUs (Intel Xeon).", "Together these used 95 vCPU-minutes."]}}